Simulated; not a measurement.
{"formula": "AlVTe2O8", "space_group": "P2_1/c", "property": "relaxed structure and ground state", "method": {"name": "r²SCAN", "program": "VASP 6.6.1", "in_general": "The crystal is relaxed with density functional theory in VASP, a plane-wave PAW code, using r²SCAN, a meta-GGA functional, with spin. DFT starts from a learned potential's guess (PET-MAD or PET-OMat) where that lies near the starting structure, and from the starting structure too where the guess goes far. A few collinear magnetic orders are tried wherever a moment survives, and the relaxation keeps the starting symmetry unless such an order lowers it. All this is at 0 K, for perfectly ordered crystals, without zero-point energy, spin–orbit coupling, a Hubbard U or long-range dispersion forces. VASP gives the energies, forces and stresses, and our own optimiser moves the atoms and the cell, with the stress corrected for the finite cutoff."}, "values": {"volume_Å3_per_atom": 13.07, "density_g_per_cm3": 4.88, "formation_energy_eV_per_atom": -1.987, "cohesive_energy_eV_per_atom": 4.92, "band_gap_eV": 3.04, "least_direct_gap_eV": 3.06, "magnetic_order": "none"}, "structure": {"cell": {"a": 8.002, "b": 4.821, "c": 17.649, "beta": 112.85}, "sites": [["Al", "4e", 0.0104, 0.2486, 0.1753], ["V", "4e", 0.2706, 0.2255, 0.4278], ["Te", "4e", 0.2051, 0.6652, 0.0692], ["Te", "4e", 0.3257, 0.7363, 0.7785], ["O", "4e", 0.0351, 0.0808, 0.5808], ["O", "4e", 0.0979, 0.0456, 0.8999], ["O", "4e", 0.0982, 0.5688, 0.2499], ["O", "4e", 0.2169, 0.5686, 0.8615], ["O", "4e", 0.2285, 0.0752, 0.2144], ["O", "4e", 0.3275, 0.1119, 0.5329], ["O", "4e", 0.3693, 0.6094, 0.1798], ["O", "4e", 0.443, 0.1297, 0.9182]], "relaxed_in": "r²SCAN", "starting_structure": "a measured one from the Crystallography Open Database", "before_relaxation": {"space_group": "P2_1/c", "cell": {"a": 7.935, "b": 4.841, "c": 17.697, "beta": 112.86}, "sites": [["Al", "4e", 0.0121, 0.2488, 0.1756], ["V", "4e", 0.2713, 0.2241, 0.4285], ["Te", "4e", 0.2065, 0.6642, 0.0697], ["Te", "4e", 0.3295, 0.7344, 0.7791], ["O", "4e", 0.0339, 0.0806, 0.5798], ["O", "4e", 0.0967, 0.0465, 0.9007], ["O", "4e", 0.0995, 0.5707, 0.2507], ["O", "4e", 0.2224, 0.5689, 0.8616], ["O", "4e", 0.2324, 0.0759, 0.2144], ["O", "4e", 0.3317, 0.1088, 0.534], ["O", "4e", 0.3723, 0.6117, 0.1797], ["O", "4e", 0.4444, 0.1263, 0.9202]]}}, "measured": ["Measured at 298 K: a = 7.935 Å, b = 4.841 Å, c = 17.697 Å and β = 112.86° (Bae et al., Inorganic Chemistry, 2016; COD 4344686). The relaxed volume is 0.2% larger. In the measured cell, the relaxed fractional coordinates put every atom within 0.05 Å of its measured place."], "notes_on_the_results": {"notes": ["Relaxed AlVTe₂O₈: space group P2_1/c, 48 atoms in the primitive cell, 13.07 Å³ per atom, 4.88 g/cm³", "Neighbours: Al has 6 O at 1.81 to 2.03 Å [AlO₆ octahedron, uneven bonds, angles 80 to 98°]. V has 4 O at 1.61 to 1.81 Å [VO₄ tetrahedron, uneven bonds]. Te1 has 3 O (1 at 1.88, 1 at 1.90 and 1 at 1.91 Å) [TeO₃ trigonal pyramid]. Te2 has 4 O at 1.86 to 2.13 Å. O1 and O5 have 1 Te at 1.86 to 1.88 Å and 1 Al at 1.81 to 1.94 Å (Te–O–Al 133 to 136°). O2 has 1 V at 1.69 Å and 1 Al at 1.91 Å (V–O–Al 142°). O3 has 1 Te at 1.93 Å and 2 Al at 1.97 and 2.03 Å. O4 has 1 V at 1.78 Å, 1 Al at 1.89 Å (V–O–Al 123°) and 1 Te at 2.13 Å. O6 has 1 V at 1.81 Å and 1 Te at 1.91 Å (V–O–Te 127°). O7 has 2 Te at 1.90 and 2.04 Å (123° apart). O8 has 1 V at 1.61 Å. The shortest Al–V distance is 3.24 Å and Al–Al 3.62 Å.", "The strongest bonds, judged by their lengths, form layers, and the shortest contact between those is Te–O at 2.81 Å.", "Formation energy: −1.987 eV per atom, from fcc Al (space group Fm-3m), bcc V (space group Im-3m), trigonal Te (space group P3_121) and O₂ molecules.", "Magnetism: no moments survive from a start with parallel spins.", "Band gap (r²SCAN): 3.04 eV, indirect, from a point near k = (0.35, 0, −0.43) to the zone-boundary point k = (0.5, 0, 0). At their nearest, the two edges' k-points lie 0.21 Å⁻¹ apart. The least direct gap is 3.06 eV, at a point near k = (0.42, 0, −0.58). Here k is in the reciprocal axes of the conventional cell."]}, "run_times": {"this_calculation": ["The learned potential PET-OMat, first guess at the structure, which DFT may not use (48 atoms): 19 s on 4 vCPUs (AMD EPYC).", "VASP, r²SCAN single point (48 atoms, 8 k-points, spin-polarised, light settings): 12 min on 16 vCPUs (Intel Xeon).", "The learned potential PET-OMat, finite-difference Hessian to precondition DFT's relaxation, 2 runs (48 atoms): 13 to 14 s each on 4 vCPUs (Intel Xeon).", "VASP, r²SCAN relaxation (48 atoms, 8 k-points, 10 steps): 53 min on 16 vCPUs (Intel Xeon).", "VASP, r²SCAN relaxation (48 atoms, 36 k-points, 3 steps): 22 min on 32 vCPUs (Intel Xeon).", "VASP, r²SCAN single point with band energies (48 atoms, 16 k-points, bands at 85 k-points): 46 min on 16 vCPUs (Intel Xeon).", "Together these used 41 vCPU-hours."]}}